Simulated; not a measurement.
{"fragment": "Zn(C2H5)2", "formula": "ZnC4H10", "covered_by": "F*, 12 in the cell, or 11.8 a nm²", "face": "Ru(0001)", "about": "Part of a network of reactions for the thermal atomic layer deposition of Ru on itself. The slab was cut from the crystal at rev-vdW-DF2's lattice (a = 2.711, c = 4.276 Å), and is 6.4 Å thick, with its lowest 50% of atoms held. In rev-vdW-DF2's tests of this slab with Cl, CO and an adatom, a finer k-mesh than the energies' moved an energy of adsorption by up to 0.01 eV (0.5%), a wider cell (where the site was the same) by 0.01 eV (0.6%), and more held layers by 0.07 eV (3.3%), where the percentages are of those energies' mean size.", "method": "Plane-wave PAW DFT in our DFT code. rev-vdW-DF2 made the structures and vibrations, from starts that learned potentials proposed, and r²SCAN+rVV10, optB88-vdW and RPBE are single points on those structures. optB88-vdW is close kin to rev-vdW-DF2, so their agreement shows little. RPBE has no dispersion, so it binds large fragments too weakly, to the slab and to each other. A star marks what is adsorbed. Energies are electronic, with no zero-point energy unless they say so. PET-MAD ran with D3 dispersion. The slab is Ru64, with its lowest 32 atoms held, in a cell of 1.02 nm² by 25 Å, with a dipole correction. Its k-mesh is 2×2 shifted for structures and 3×3 shifted for energies, which are extrapolated from a Gaussian smearing of 0.2 eV. Each energy had a search for lower electronic states. rev-vdW-DF2's also tested for a magnet, and the other methods have spin only where it found one. In a bond or a structure the slab's atoms are marked (s) and the layer's (l), and z is from the slab's highest atom under the layer alone. Atoms count as bonded within 1.22 times the sum of their covalent radii plus 0.1 Å, and hollows of different stacking aren't told apart. The layer's copies are spectators, and whatever the equation names is added to them. Every structure has that same count, which stay whole on the slab but are arranged anew, and its energy is taken against the layer alone, as its own search arranged it, which needn't be the lowest way. What is added can squeeze the spectators into the rest of a small cell, which can cost more than on a wide face at this coverage. Only a metal atom that is added, bare or in a complex, may bond to spectators, and not if one of its ligands is their like. Any other bond to one counts as another species, and so as another step. Whether such a layer would form, or last at a process's temperature, isn't tested here.", "the_layer_alone_in_rev-vdW-DF2": {"copies_by_their_bonds": {"F to 3 Ru": 8, "F to 1 Ru": 4}}, "known_errors": ["Against 9 binding energies of H, O and small molecules on Ru, Rh and Ir, derived from measurements, the mean absolute error was 0.33 eV (29% of the mean size) in rev-vdW-DF2, 0.49 (43%) in r²SCAN+rVV10, 0.33 (29%) in optB88-vdW and 0.29 (25%) in RPBE. In rev-vdW-DF2, all of them were too strong. RPBE's error is mostly that of NH₃ and two alkanes, which it binds too weakly or not at all. In rev-vdW-DF2, 7 differences between them of over 0.2 eV (0.61 on average) were 25% off, and 100% had the right sign. So rev-vdW-DF2 missed our pass mark (0.2 eV and 25%, with differences under 50% off and 85% right in sign). Trends between faces are barely tested. No measured case had a halogen, a precursor or a large ligand, or was on Mo or a compound.", "In all 26 whole reactions that were checked against tabulated enthalpies (of metal halides, carbonyls and RuO₄), all four methods put the way from the gaseous precursor to the film too far uphill, by a mean 1.6 to 1.9 eV a molecule (47% to 57% of the mean size). Their spread doesn't show this error, and how it's shared among the steps is unknown.", "That check is of clean faces. Among spectators only two values were checked, water's binding among O on Ru and CO's barrier to burning among O on Rh (with 0.44 of a layer, against the measured 0.5), and the mean absolute error was 0.18 eV (20% of the mean size) in rev-vdW-DF2, 0.33 (37%) in r²SCAN+rVV10, 0.18 (21%) in optB88-vdW and 0.27 (30%) in RPBE. These are too few for a pass.", "A lower arrangement may exist. A fragment that is no step's reactant has seldom had such a start.", "Of 161 random states and tops on covered faces, a search twice as long from another seed found one lower by over 0.1 eV for 29 (18%), by 1.12 eV at most, and only a higher one for 25. It found one for 1 of the 2 that had none.", "In 14 random cases with no spin in the narrower cells, VASP's r²SCAN+rVV10 gave the saddles' heights over their two ends within 0.008 eV of this program's on average (1.0% of their mean size), and 0.04 eV at worst."], "search": "The learned potential PET-MAD relaxed 56 starts, and then 48 changes to the lowest. The starts brought the free molecule down onto the layer or into a hole in it, or took its poses from the clean face, so a lower form may lie behind a barrier. Some were set aside, as it broke up (2 starts). Another learned potential relaxed the lowest again. DFT relaxed 4 of the proposed structures.", "outcome": "No minimum was found in which it and the layer both stay whole, with no bond between them that would count as another species. In rev-vdW-DF2 the lowest of the starts that broke gave Zn(CH3CH2CH2CH3)*.", "run_times": ["a search for a fragment's layers with the learned potential PET-MAD (88 atoms): 1,569 s on 16 vCPUs (AMD EPYC).", "anneals by molecular dynamics, and relaxations with a learned potential, and not DFT (76 atoms): 120 s on one shared H100.", "relaxations with a learned potential, and not DFT, 2 runs (76 to 91 atoms): 2 to 5 s each on one shared H100.", "rev-vdW-DF2 relaxation of a slab in our DFT code, 8 runs (76 to 91 atoms): 44 to 765 s each on 16 vCPUs (AMD EPYC, Intel Xeon).", "rev-vdW-DF2 single point on a slab in our DFT code, with a search for lower electronic states, 3 runs (76 atoms): 115 to 426 s each on 16 vCPUs (AMD EPYC, Intel Xeon).", "a search for a fragment's poses with the learned potential PET-MAD (79 atoms): 1,328 s on 16 vCPUs (AMD EPYC).", "a search for a fragment's poses among spectators with the learned potential PET-MAD (91 atoms): 764 s on 16 vCPUs (Intel Xeon).", "r²SCAN+rVV10 single point on a slab in our DFT code, with a search for lower electronic states (76 atoms): 130 s on 16 vCPUs (AMD EPYC).", "optB88-vdW single point on a slab in our DFT code, with a search for lower electronic states (76 atoms): 162 s on 16 vCPUs (Intel Xeon).", "RPBE single point on a slab in our DFT code, with a search for lower electronic states (76 atoms): 51 s on 16 vCPUs (AMD EPYC)."]}